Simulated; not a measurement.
{"formula": "NiPdF6", "space_group": "R-3", "property": "pair of antisites", "of": {"defect": "Ni and Pd on each other's sites", "charge": 0}, "method": {"name": "r²SCAN+U (U = 2.4 eV on Ni) supercell, relaxed in a fixed cell", "program": "dft", "known_error": "It wasn't checked against measurement; in our tests larger cells changed it by up to 0.52 eV, and may change it by more where the two atoms aren't neighbours or leave their sites."}, "notes": ["Two nearby atoms of unlike elements, from among Ni and Pd, were exchanged in a ferromagnetic supercell of 104 atoms that repeats every 11.1 Å, and all atoms were relaxed in the fixed cell.", "Only the neutral defect was calculated, though in a crystal with a gap a charged one may cost less.", "The remaining notes are on the crystal's structure and ground state.", "In our tests on five chlorides and bromides, the gap in r²SCAN with a U was up to 1.5 eV too narrow. We have tested no fluoride, whose gap may be several eV too narrow.", "r²SCAN+U can choose the wrong magnetic order, or give one to a crystal that really has none."], "caution": "Some of these results are doubtful; see the notes after them.", "structure": {"cell": {"a": 4.897, "c": 13.543}, "sites": [["Ni", "3a", 0, 0, 0], ["Pd", "3b", 0, 0, 0.5], ["F", "18f", -0.0077, 0.3449, 0.751]], "relaxed_in": "r²SCAN+U (U = 2.4 eV on Ni)", "starting_structure": "a calculated one from the Materials Cloud three-dimensional crystals database, as copied in the data set Massive Atomic Diversity"}, "values": {"energy_to_exchange_two_nearby_atoms_eV": 1.82}, "ground_state": {"method": "r²SCAN+U", "program": "dft", "energy_above_hull_meV_per_atom": 0, "magnetic_order": "ferromagnetic"}, "notes_on_the_results": {"notes": ["The pair is Ni–Pd (3.62 Å), whose exchange takes 1.82 eV.", "The mean distance to the atoms that were nearest to each site goes from 1.99 to 2.02 Å with Pd on Ni's site (6 F, which end at 1.89 to 2.07 Å) and from 1.92 to 1.88 Å with Ni on Pd's site (6 F, which end at 1.82 to 2.07 Å).", "The exchanged atoms' moments: Pd +0.6 μB, against +0.0 on its own site; Ni +1.0 μB, against +1.7 on its own site. Each is counted in a sphere whose size follows the atom's shortest bond, so part of a change can come from that. The crystal's gap in r²SCAN+U is 2.14 eV, and the swap leaves 2.0 electrons in it, about 0.4 eV above the valence band, and 1.0 empty states in it, about 1.3 eV above the valence band, and 3.0 empty states in it, about 1.7 eV above the valence band. Further empty levels lie down to about 0.1 eV under the conduction band, and further filled levels lie up to about 0.3 eV above the valence band.", "With a U, electrons can settle in several states. Those beside the swap weren't fully searched, and no start moved an electron between atoms, so a lower state may have been missed.", "A learned potential (PET-OMat) gave DFT its first guess, and found no other low minimum by pushing the atoms around this pair, leaving aside any in which it goes back."]}, "run_times": {"this_property": ["The learned potential PET-OMat, relaxations of a supercell with an antisite pair (104 atoms, 1 defect position): 60 s on 16 vCPUs (AMD EPYC).", "r²SCAN+U relaxation in a fixed cell, 2 runs (104 atoms, 2×2×2 k-mesh, spin-polarised): 2.9 min (5 steps) and 3.9 min (6 steps) on 16 vCPUs (AMD EPYC).", "r²SCAN+U single point, 4 runs (spin-polarised): from 17 s (8 atoms, 351 k-points) to 4.5 min (104 atoms, 3×3×3 k-mesh) on 16 vCPUs (AMD EPYC), summing to 8.9 min.", "r²SCAN+U single point (8 atoms, 104 k-points, spin-polarised): 19 s on 4 vCPUs (AMD EPYC).", "Together these used 4.5 vCPU-hours.", "Its runs, timed or not, include those on the perfect crystal."]}}